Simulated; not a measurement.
{"formula": "LiTl2BSe4", "space_group": "I-4", "property": "relaxed structure and formation energy", "method": {"name": "r²SCAN+rVV10", "program": "our DFT code"}, "notes": ["A learned potential took the relaxation's first steps, and DFT finished it. No distortion of lower symmetry was looked for, except any that an order of spins or orbitals brings, so the crystal may be unstable against one.", "The values with spin–orbit coupling rest on a further run, with no atom moved. All the others leave it out. In our tests on six compounds, our DFT code and VASP differed by 0.01 eV per atom on average in the coupling's effect on the formation energy.", "The hull is built from a list of measured and predicted phases of these elements, in the same method. Most of those were relaxed by a learned potential and then loosely by DFT, which in a few left the potential's cell as it was.", "Without spin–orbit coupling, which lowers free atoms of Tl, Pb, Bi and Po, the cohesive energy is too high.", "A label such as Tl1 counts that element's sites, in the structure's order.", "Our list of phases has no other structure of this formula, so none was compared.", "Without spin–orbit coupling, a narrow gap in r²SCAN+rVV10 of a compound of Sb, Te, Hg or Tl can be too wide as well as too narrow."], "caution": "Some of these results are doubtful; see the notes after them.", "structure": {"cell": {"a": 6.763, "c": 8.32}, "sites": [["Li", "2a", 0, 0, 0], ["Tl", "2b", 0, 0, 0.5], ["Tl", "2c", 0, 0.5, 0.25], ["B", "2d", 0, 0.5, 0.75], ["Se", "8g", 0.1763, 0.311, 0.8801]], "relaxed_in": "r²SCAN+rVV10", "before_relaxation": {"source": "a calculated one from the Alexandria database", "space_group": "I-4", "cell": {"a": 6.821, "c": 8.693}, "sites": [["Li", "2a", 0, 0, 0], ["Tl", "2b", 0, 0, 0.5], ["Tl", "2c", 0, 0.5, 0.25], ["B", "2d", 0, 0.5, 0.75], ["Se", "8g", 0.1753, 0.3126, 0.8769]]}}, "values": {"formation_energy_eV_per_atom": -0.482, "energy_above_hull_meV_per_atom": 51, "cohesive_energy_eV_per_atom": 3.41, "band_gap_eV": 0.55, "gap_is_direct": false, "least_direct_gap_eV": 1.0, "density_g_per_cm3": 6.48, "volume_Å3_per_atom": 23.79, "magnetic_order": "none", "formation_energy_with_spin_orbit_eV_per_atom": -0.46, "band_gap_with_spin_orbit_eV": 0.55, "least_direct_gap_with_spin_orbit_eV": 1.01, "dimensions_of_bonding": 3, "is_polar": false, "nearest_neighbours_Å": {"B–Se": 2.06, "Li–Se": 2.62, "Tl–Se": 2.72}, "neighbours": {"Li": "4 Se at 2.62 Å [LiSe₄, with angles of 98 and 135°]", "Tl1": "4 Se at 2.72 Å [TlSe₄, with angles of 98 and 137°]", "Tl2": "8 Se (4 at 3.22 and 4 at 3.54 Å) [distorted TlSe₈ triangular dodecahedron]", "B": "4 Se at 2.06 Å", "Se": "1 B at 2.06 Å, 1 Li at 2.62 Å and 3 Tl (1 at 2.72, 1 at 3.22 and 1 at 3.54 Å)"}, "shortest_distances_of_other_pairs_Å": {"Li–Tl": 3.97, "Tl–Tl": 3.97}, "lowest_mixture_of_other_formulas": [{"formula": "TlBSe3", "space_group": "Cc", "share_of_atoms": 0.312, "formation_energy_eV_per_atom": -0.289, "structure_is_from": "the Materials Project"}, {"formula": "TlSe", "space_group": "I4/mcm", "share_of_atoms": 0.25, "formation_energy_eV_per_atom": -0.371, "structure_is_from": "the Materials Project"}, {"formula": "TlBSe2", "space_group": "R-3m", "share_of_atoms": 0.25, "formation_energy_eV_per_atom": -0.332, "structure_is_by_analogy": true}, {"formula": "Li2Se", "space_group": "Fm-3m", "share_of_atoms": 0.188, "formation_energy_eV_per_atom": -1.42, "structure_is_from": "the Materials Project"}], "energy_above_that_mixture_meV_per_atom": 51}, "notes_on_the_results": {"notes": ["With a gap as narrow as this crystal's, r²SCAN+rVV10 can put the wrong valley lowest, as it does in Ge.", "Through its 4 Se, Li shares edges with 4 Tl, and corners with 4 Tl and 4 B. Through its 4 Se, Tl1 shares edges with 4 Tl, and corners with 4 Li and 4 B. Through its 8 Se, Tl2 shares edges with 4 Li, 4 Tl and 2 B, and corners with 8 Tl and 4 B. Through its 4 Se, B shares edges with 2 Tl, and corners with 4 Li and 8 Tl.", "The formation energy is relative to bcc Li, hcp Tl, α-rhombohedral B and trigonal Se.", "No moments survive from a start with parallel spins.", "The band gap is indirect, from the zone-boundary point k = (0.5, 0, 0.5) to Γ. The least direct gap lies at the zone-boundary point k = (0.5, 0, 0.5). Here k is in the reciprocal axes of the conventional cell."], "on_the_method": {"known_error": "On compounds with a large volume per atom in our tests, it missed measured formation enthalpies by 0.06 eV per atom and volumes by 1.7% on average. Its competing phases and elements may have used any of our builds. Put on one zero, their energies agreed within 0.13 meV per atom in nine of ten, but about one magnetic run in fifty ended in another state."}}, "run_times": {"relaxation_and_ground_state": ["The learned potential PET-MAD, first guess at the structure, which DFT may not use (8 atoms): 10 s on 4 vCPUs (AMD EPYC).", "Our DFT code, r²SCAN+rVV10 single point, 2 runs (8 atoms, 4×4×4 k-mesh): 4 s and 8 s (spin-polarised) on 4 vCPUs (AMD EPYC).", "Our DFT code, r²SCAN+rVV10 relaxation, 2 runs (8 atoms): 5 s (192 k-points, 2 steps) and 6 s (108 k-points, 7 steps) on 16 vCPUs (AMD EPYC).", "Our DFT code, r²SCAN+rVV10 single point with band energies (8 atoms, 5×5×5 k-mesh, bands at 88 k-points): 6 s on 16 vCPUs (AMD EPYC).", "Our DFT code, r²SCAN+rVV10 single point with band energies (8 atoms, 5×5×5 k-mesh, bands at 10 k-points): 6 s on 4 vCPUs (AMD EPYC).", "Our DFT code, r²SCAN+rVV10+SOC single point with band energies (8 atoms, 4×4×4 k-mesh, bands at 9 k-points): 5 s on 16 vCPUs (AMD EPYC).", "Together these used 7.7 vCPU-minutes."]}}